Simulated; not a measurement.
{"property": "core-level binding energies and their shifts (XPS)", "surface": "bare amorphous Al₂O₃", "species": "EtSH (ethanethiol), after a reaction on the surface. It is split into C2H5S (bonded to the surface's Al) and H (bonded to the surface's O). Within the adsorbate 1 S–H bond opened.", "structure_from": "r²SCAN+rVV10 in our DFT code relaxed it, after a search with a learned potential. That search was for the whole adsorbate and met this product on the way, so other products may lie lower, and the barrier to it wasn't calculated. In that functional it lies at -1.80 eV from the clean slab and the free adsorbate.", "series": ["Core levels of the products of the adsorption of EtSH on bare Al₂O₃, changing its form and face", "Core levels of the products of the adsorption of EtSH on amorphous Al₂O₃, changing how the surface is ended"], "slab": "The slab was cut from a glass that the learned potential PET-MAD-S 1.6 quenched from the melt, and that r²SCAN+rVV10 relaxed to zero stress. Its lower part is held, and carries three split water molecules. That potential placed the water, and annealed the slab, and r²SCAN+rVV10 then chose among several forms. Here its cell has 36 Al, 57 O, 12 H, 2 C and S in all, on 1.11 nm², which makes 0.90 of the added species per nm². This is one patch of 1.1 nm² of one glass, whose sites differ from each other and from other patches'.", "definition": "A binding energy is the energy that takes one electron out of that atom's core shell, with the other electrons relaxed and the nuclei held, as in the main line of an X-ray photoelectron spectrum (XPS). It counts from the clean face's vacuum level, with the substrate's own lines held where they are on the clean face, as spectra are aligned in practice. A measured spectrum counts from the sample's Fermi level, and so lies several eV lower, so it's the distances between the lines here, the substrate's included, that compare with one. A shift is this line less the other, so that a positive one is a higher binding energy. Its initial-state part is the change in the depth of the shell's Kohn–Sham level without a hole, and its final-state part is the rest, which is negative where the hole is better screened. Satellites, multiplets and vibrations are left out.", "method": "Plane-wave PAW DFT in VASP 6.6.1, in r²SCAN, HSE06 and PBEsol, all on that one structure, with a cutoff of 450 eV, real-space projectors, Gaussian smearing of 0.05 eV, the Γ point, and the Coulomb kernel cut off across the vacuum. The PAW files are Al_GW, O, H, C and S_GW. Each energy is the difference of two self-consistent total energies, with and without the hole (ΔSCF). The hole is spherical and has no spin, and the rest of the core is frozen. The runs have no spin. The electron leaves the slab. Our own classical correction turns the thin slab, with a hole in every cell, into a thick solid with one hole. It treats the hole as a charge in a layered dielectric (after Komsa and Pasquarello, Phys. Rev. Lett. 110, 095505, 2013), whose permittivity is the slab's own answer to a field in r²SCAN. With a hole the bands' fillings are held, with few or no empty bands, so VASP's warnings of too few bands and of their order are expected. The energy is minimised until a step gains under 3 meV, or for at most 16 steps (twice, if those still gain over 30), in PBEsol from the ground state's orbitals, and then in each other functional from the last one's. That aims at the state which grows out of the ground state, though where the hole pulls an empty level down, electrons can drift into it. Charges are Bader's, from critic2, and count the hole's own. They're only a rough guide to a shift, since a hole makes its atom's basin swell, and the border between two atoms of one element moves easily. So a species' gain of Bader electrons overstates what the hole draws from the slab, most of all where its atom is bonded to the surface. A bond here is a distance within about 0.4 Å of the sum of two covalent radii.", "scale": "The calculation gives only differences, so each functional is made to match one measured line of each element, which no shift depends on: S 2p3/2 at 170.2 eV in H2S gas (as given by Jolly, 1980); C 1s at 290.84 eV in CH4 gas (as given by Wang and Chong, 2025); Al 2p3/2 at 72.7 eV from the Fermi level in aluminium (as given by Preobrajenski et al., 2021), with HSE06 made to match r²SCAN on AlCl3 gas instead; O 1s at 539.9 eV in H2O gas (as given by Ozaki et al., 2016). ", "known_errors": "Our lab check was on OH, water and small molecules on oxides, half of them on TiO₂. r²SCAN missed 14 measured shifts between two lines of one element in one sample by 0.30 eV on average, or 11% of their mean size (HSE06 by 0.31 eV and PBEsol by 0.29 eV), and by 1.1 at most, and had the right sign in 14 of the 14 of 0.2 eV or more. It missed 4 distances between lines of unlike elements by 0.34 eV on average, or 0.16% (HSE06 by 0.26 eV and PBEsol by 0.53 eV), and by 0.5 at most. That met our own marks. It had no case like this one, with such a species on this sort of substrate, so these values' errors may be larger. The scale of Al is set in a metallic crystal, and carries over to other materials less well. On such scales r²SCAN's binding energies of gases were off from measurements by -0.1 to +0.1 eV for Sn, -1.2 to -0.3 eV for Ti, -1.1 to -0.3 eV for Cr, +0.3 to +0.4 eV for Fe and +0.2 to +0.9 eV for Co (at most 0.3%), and no other element was tested. A distance between such a line and another element's has that error too, and shifts between like compounds should be surer. On the molecules by which we chose the PAW files, r²SCAN's shifts differed on average from those of all-electron PySCF, whose whole core relaxes, by 0.29 eV for S (6%; 6 molecules; 0.05 eV in the final-state part alone), 0.05 eV for C (1%; 10 molecules; 0.03 eV in the final-state part alone), 0.15 eV for Al (6%; 6 molecules; 0.09 eV in the final-state part alone) and 0.03 eV for O (2%; 8 molecules; 0.05 eV in the final-state part alone). In tests on a few insulators and semiconductors, a line moved by 0.03 eV on average and 0.16 at most with the holes twice as far apart, at the same coverage (21 holes, in PBEsol); by 0.03 eV on average and 0.10 at most with a thicker slab (9 holes, in PBEsol); by 0.01 eV on average and 0.08 at most with a finer k-mesh (15 holes, in PBEsol); by 0.03 eV on average and 0.13 at most with a cutoff of 600 eV and exact projectors (9 holes, in r²SCAN). Between our thin slabs of one compound, the distance of the substrate's own lines from each other varies by up to about 0.4 eV (0.7 in SrTiO₃). No shift of a surface species from a free molecule was checked against measurements, and such a one also has the error of the face's vacuum level. The lines are for this coverage, and include the field of the species in the other cells. In three PBEsol tests outside metals, a quarter of the coverage moved a line by 0.14 to 0.37 eV, or 14 to 27% of the species' change to the vacuum level. A line also depends on its structure: bonds 0.02 Å shorter moved one molecule's Hf 4f by 0.22 eV.", "substrate": {"about": "Its own lines are of a hole on one atom near the clean slab's middle, which is only 4 Å under its outermost atoms, moved by their initial-state shifts to the mean of that element's atoms there.", "binding_energy_eV": {"Al 2p3/2": {"r²SCAN": 80.01, "HSE06": 79.96, "PBEsol": 79.77}, "O 1s": {"r²SCAN": 536.87, "HSE06": 536.83, "PBEsol": 536.89}}, "standard_deviation_of_those_atoms'_levels_in_r²SCAN_eV": {"Al": 0.31, "O": 0.49}, "electronic_permittivity_in_the_slab's_middle_in_r²SCAN": 2.8, "change_of_the_vacuum_level_from_the_clean_face's_in_r²SCAN_eV": 0.01}, "lines": [{"line": "S 2p3/2", "atom": "S1", "which_is": "S in C2H5S, bonded to C, and to Al of the surface", "atoms_like_it_with_itself": 1, "bond_lengths_ang": {"C": [1.84], "surface Al": [2.2]}, "height_over_the_clean_face's_outermost_heavy_atom_ang": 2.0, "binding_energy_eV": {"r²SCAN": 166.98, "HSE06": 167.01, "PBEsol": 167.08}, "shifts": [{"from": "free EtSH's S bonded to H and C", "eV": {"r²SCAN": -2.19, "HSE06": -2.18, "PBEsol": -2.14}, "initial-state_part_in_r²SCAN_eV": -0.82, "final-state_part_in_r²SCAN_eV": -1.37}], "in_r²SCAN": {"bader_charge_without_and_with_the_hole_e": [-0.81, -0.4], "species'_gain_of_bader_electrons_with_the_hole": 0.16, "correction_for_the_hole's_images_already_included_eV": 3.08}}, {"line": "C 1s", "atom": "C2", "which_is": "C in C2H5S, bonded to 2 H, C and S", "atoms_like_it_with_itself": 1, "bond_lengths_ang": {"H": [1.09, 1.09], "C": [1.52], "S": [1.84]}, "height_over_the_clean_face's_outermost_heavy_atom_ang": 2.3, "binding_energy_eV": {"r²SCAN": 290.34, "HSE06": 290.36, "PBEsol": 290.34}, "shifts": [{"from": "free EtSH's C bonded to 2 H, C and S", "eV": {"r²SCAN": -1.2, "HSE06": -1.2, "PBEsol": -1.25}, "initial-state_part_in_r²SCAN_eV": -0.2, "final-state_part_in_r²SCAN_eV": -1.0}], "in_r²SCAN": {"bader_charge_without_and_with_the_hole_e": [-0.08, -1.08], "species'_gain_of_bader_electrons_with_the_hole": 0.11, "correction_for_the_hole's_images_already_included_eV": 3.13}}, {"line": "C 1s", "atom": "C3", "which_is": "C in C2H5S, bonded to 3 H and C", "atoms_like_it_with_itself": 1, "bond_lengths_ang": {"H": [1.09, 1.09, 1.1], "C": [1.52]}, "height_over_the_clean_face's_outermost_heavy_atom_ang": 1.7, "binding_energy_eV": {"r²SCAN": 289.77, "HSE06": 289.78, "PBEsol": 289.74}, "shifts": [{"from": "free EtSH's C bonded to 3 H and C", "eV": {"r²SCAN": -1.13, "HSE06": -1.13, "PBEsol": -1.18}, "initial-state_part_in_r²SCAN_eV": -0.22, "final-state_part_in_r²SCAN_eV": -0.91}], "in_r²SCAN": {"bader_charge_without_and_with_the_hole_e": [0.03, -1.11], "species'_gain_of_bader_electrons_with_the_hole": 0.07, "correction_for_the_hole's_images_already_included_eV": 3.1}}, {"line": "Al 2p3/2", "atom": "Al4", "which_is": "surface Al bonded to 3 O, and to S of the species", "atoms_like_it_with_itself": 1, "bond_lengths_ang": {"O": [1.71, 1.8, 1.84], "species S": [2.2]}, "height_over_the_clean_face's_outermost_heavy_atom_ang": 0.0, "binding_energy_eV": {"r²SCAN": 79.33, "HSE06": 79.3, "PBEsol": 79.17}, "shifts": [{"from": "the substrate's own line", "eV": {"r²SCAN": -0.68, "HSE06": -0.67, "PBEsol": -0.6}, "initial-state_part_in_r²SCAN_eV": -0.71, "final-state_part_in_r²SCAN_eV": 0.03}], "in_r²SCAN": {"bader_charge_without_and_with_the_hole_e": [2.43, 2.71], "correction_for_the_hole's_images_already_included_eV": 2.89}}, {"line": "O 1s", "atom": "O5", "which_is": "surface O bonded to H and 2 Al", "atoms_like_it_with_itself": 1, "bond_lengths_ang": {"H": [0.96], "Al": [1.84, 1.89]}, "height_over_the_clean_face's_outermost_heavy_atom_ang": 0.0, "binding_energy_eV": {"r²SCAN": 538.82, "HSE06": 538.78, "PBEsol": 538.77}, "shifts": [{"from": "the substrate's own line", "eV": {"r²SCAN": 1.95, "HSE06": 1.96, "PBEsol": 1.88}, "initial-state_part_in_r²SCAN_eV": 1.17, "final-state_part_in_r²SCAN_eV": 0.78}], "in_r²SCAN": {"bader_charge_without_and_with_the_hole_e": [-1.47, -0.91], "correction_for_the_hole's_images_already_included_eV": 2.84}}], "agreement_of_the_functionals": {"shifts_whose_sign_they_agree_on": 5, "shifts_whose_sign_they_disagree_on": 0, "their_mean_span": "0.06 eV, or 4% of the shifts' mean size"}, "clean_face's_top_atoms'_binding_energies_in_r²SCAN_eV": ["O bonded to 3 Al, 0.7 Å deep: 536.45", "O bonded to 3 Al, 1.3 Å deep: 537.56", "Al bonded to 4 O, 1.8 Å deep: 80.06", "O bonded to 2 Al, 1.2 Å deep: 535.84", "O bonded to 2 Al, 0.9 Å deep: 536.95", "Al bonded to 5 O, 0.9 Å deep: 79.80", "Al bonded to 5 O, 2.2 Å deep: 80.39", "Al bonded to 3 O, 0.5 Å deep: 79.98"], "structure": {"about": "In Å, with z along the outward normal. The atoms with lines are numbered, and the rest of the species and the slab's nearest atoms follow.", "cell_ang": [[10.363, 0.0, 0.0], [-0.074, 10.699, 0.0], [0.0, 0.0, 24.0]], "atoms": ["S1 0.00 0.00 0.00", "C2 -0.90 -1.58 0.32", "C3 -0.19 -2.80 -0.24", "Al4 -0.74 0.49 -2.01", "O5 -2.58 0.45 -1.99", "H -0.75 -3.71 0.00", "H -0.09 -2.73 -1.32", "H 0.81 -2.89 0.18", "H -1.91 -1.50 -0.08", "H -0.99 -1.64 1.41", "H -2.98 1.15 -1.47", "O 0.04 1.84 -2.73", "O -0.33 -0.76 -3.24", "Al -3.71 -0.65 -3.02", "O -2.70 -2.06 -2.64", "O -4.91 0.76 -3.20", "O -2.86 -0.49 -4.58", "O -1.03 -3.44 -3.87", "O 1.98 -2.43 -3.23", "Al 1.36 -0.92 -3.67", "Al 1.62 2.07 -3.35", "Al -1.48 -1.67 -4.20", "O -2.85 2.74 -4.28", "Al -2.66 -3.68 -3.19", "Al -4.49 2.02 -4.27", "O 2.49 0.42 -3.18"]}, "run_times": ["the ground state of a slab in VASP, in PBEsol and then r²SCAN and then HSE06, with its answer to a field (108 atoms): 693 s on 16 vCPUs (Intel Xeon).", "a core hole of a slab in VASP, in PBEsol and then r²SCAN and then HSE06, 5 runs (108 atoms): 312 to 558 s each on 16 vCPUs (AMD EPYC, Intel Xeon)."]}